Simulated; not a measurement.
{"formula": "Sm2O2S", "space_group": "P-3m1", "property": "electric field gradients and quadrupole couplings", "method": {"name": "r²SCAN", "program": "our DFT code", "known_error": "In our tests on 74 crystals, 83 quadrupole couplings of various elements lay typically 10% from the measured ones, and within 25% four times in five, though small ones can be far off."}, "notes": ["The gradients are for atoms at rest. Vzz is the tensor's principal value of largest size. A coupling is the size of eQVzz/h, for the isotope's tabulated quadrupole moment Q (Stone, IAEA, INDC(NDS)-0833, 2021).", "Any hyperfine field from the 4f moments of Sm is left out.", "The remaining notes are on the crystal's structure and ground state.", "Sm is calculated as trivalent, with its 4f electrons held in the core, so their moment and levels are left out. Its PAW file is pslibrary's, regenerated with an added f projector that was set by agreement with VASP.", "The gap in r²SCAN is usually too narrow, but the 4f levels that are left out, above all Pr's and Tb's, can really lie inside a wide gap, and make the real one narrower still."], "structure": {"cell": {"a": 3.9, "c": 6.737}, "sites": [["Sm", "2d", "1/3", "2/3", 0.2816], ["O", "2d", "1/3", "2/3", 0.6289], ["S", "1a", 0, 0, 0]], "relaxed_in": "r²SCAN", "starting_structure": "a measured one from the Crystallography Open Database"}, "values": {"sites": {"Sm": {"Vzz_1e21_V_per_m2": null}, "O": {"Vzz_1e21_V_per_m2": -1.41, "asymmetry": 0.0, "Vzz_axis": "along c (towards a neighbouring Sm)", "isotope": "17O", "quadrupole_coupling_size_MHz": 0.871, "highest_NQR_line_MHz": 0.261}, "S": {"Vzz_1e21_V_per_m2": 1.28, "asymmetry": 0.0, "isotope": "33S", "quadrupole_coupling_size_MHz": 2.15, "highest_NQR_line_MHz": 1.08}}}, "ground_state": {"method": "r²SCAN", "program": "our DFT code", "energy_above_hull_meV_per_atom": 0, "magnetic_order_without_4f_moments": "none"}, "notes_on_the_results": {"notes": ["In 10²¹ V/m², Vzz comes out as +1.33 (asymmetry 0.00) at Sm. That isn't given as a value, since the 4f electrons are frozen as a round shell, which leaves out their own gradient.", "By Löwdin's projections, O's p orbital along the axis of Vzz holds 1.68 electrons, and the two across it 1.65 each on average. These counts move charge from anions to cations, so they compare only between sites with like neighbours, and to about 0.03 electron. In our tests an imbalance of under 0.2 electron followed the gradient poorly."]}, "run_times": {"this_property": ["Our DFT code, r²SCAN single point with electric field gradients (5 atoms, 450 k-points): 3 s on 4 vCPUs (AMD EPYC).", "Our DFT code, r²SCAN single point (5 atoms, 450 k-points): 5 s on 4 vCPUs (AMD EPYC).", "Together these used 32 vCPU-seconds."]}}